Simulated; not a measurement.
{"material": "ZrW₂ on H-terminated diamond(001)", "family": "contacts to diamond", "design": {"semiconductor": "diamond", "face": "(001)", "contact": "ZrW2", "termination": "H"}, "name": "ZrW₂ on H-terminated diamond(001)", "semiconductor": "diamond", "semiconductor_face": "(001)", "contact": "ZrW2", "contact_structure": "relaxed from COD 1540828", "contact_space_group": "Fd-3m", "spin": "none, so any magnetic order is left out", "terminating_element": "H", "segregated_element": null, "method": "Periodic cells of alternating semiconductor and contact, each with two interfaces and its own orientation of the contact, which takes the strain. The learned potential PET-MAD chose each cell's endings and arrangement. Our DFT code then relaxed all but the semiconductor's middle in r²SCAN (PAW, 480 eV). A barrier joins r²SCAN's Fermi level to the bulk's HSE06 band edges through the electrostatic potential in that middle, with spin–orbit coupling in the valence edge. It and the interface energy are means of the cell's two interfaces. The interface energy is against the bulk semiconductor and the strained contact, whose strain energy is the learned potential's, at the chemical potentials given, which are in the middle of any range that is left free, and against the pure element for any added atoms. That with no reservoir has each cell at the potentials that favour it least, of those that the two crystals allow. A relaxation has settled once its forces are under 0.12 eV/Å and the next step promises under 0.03 eV, or once they are under 0.35 eV/Å and two steps have gained under 0.03 eV.", "check_against_measurements": {"summary": "This method failed its comparison with measurements on such contacts. Against published hole barriers of 38 contacts on bare or terminated diamond, it was 0.62 eV off (root mean square), and 0.31 eV too high on average. The difference between two contacts or terminations was 0.66 eV off, which ties with the 0.67 eV of predicting none. Compounds and interface energies are unchecked. That comparison came before terminated faces were made to keep their order, and a rerun of most of those cases was no better. The calculated gap is 5.30 eV, against a measured 5.47 (as quoted by Baumann and Nemanich, Journal of Applied Physics 83, 2072, 1998). So these values are this method's, and aren't known to be a real contact's.", "properties": {}}, "notes": ["with one cell, the barrier is that of the arrangement found, and another search could give a different one", "every interface is clean and at 0 K; the search lets the outer 3 to 4 Å of each crystal mix, which for a reactive metal can take up most or all of the contact, as that may be only 11 Å thick", "the search is short and can miss the lowest arrangement, and the barriers have no image lowering or band bending", "the k-mesh is shifted to leave out the zone's centre, so states at a band's very edge aren't sampled; a negative barrier means that the Fermi level lies in the band, and its size is rough", "VASP supplied the band edges' small steps from the k-mesh to the true extrema, and the spin–orbit shift", "each face has one terminating atom for each of its outer atoms, and the search favoured arrangements that keep that layer on it under the contact"], "electron_barrier_eV": 4.04, "hole_barrier_eV": 1.26, "hse06_band_gap_eV": 5.3, "interface_energy_J_per_m2": 2.84, "interface_energy_with_no_reservoir_J_per_m2": 2.88, "values_are": "means over the cells", "cells_without_a_result": 0, "barrier_standard_error_eV": 0.14, "barrier_standard_error_is": "from the 0.14 eV by which such a contact's cells usually scatter", "chemical_potentials_against_the_elements_eV": {"C": 0.0, "Zr": -0.21, "W": -0.1}, "cells": [{"contact_face": "(110)", "contact_strains_percent": [-1.0, -6.7], "area_angstrom2": 38.0, "formula": "C132H12W18Zr10", "electron_barrier_eV": 4.04, "hole_barrier_eV": 1.26, "interface_energy_J_per_m2": 2.84, "k_mesh": [6, 4, 1], "largest_force_eV_per_angstrom": 0.297, "relaxation_settled": true, "thickest_mixed_layer_angstrom": 0.0, "contact_atoms": 28, "contact_atoms_over_3.6_angstrom_from_the_semiconductors": 28, "structure_from_the_learned_potential": {"lattice_angstrom": [[5.035, 0.0, 0.0], [0.0, 7.553, 0.0], [2.544, 1.179, 36.716]], "species": ["Zr", "W", "Zr", "W", "W", "W", "Zr", "Zr", "W", "W", "H", "H", "H", "H", "H", "H", "C", "C", "C", "C", "C", "C", "C", "C", "C", "C", "C", "C", "C", "C", "C", "C", "C", "C", "C", "C", "C", "C", "C", "C", "C", "C", "C", "C", "C", "C", "C", "C", "C", "C", "C", "C", "C", "C", "C", "C", "C", "C", "C", "C", "C", "C", "C", "C", "C", "C", "C", "C", "C", "C", "C", "C", "C", "C", "C", "C", "C", "C", "C", "C", "C", "C", "C", "C", "C", "C", "C", "C", "C", "C", "C", "C", "C", "C", "C", "C", "C", "C", "C", "C", "C", "C", "C", "C", "C", "C", "C", "C", "C", "C", "C", "C", "C", "C", "C", "C", "C", "C", "C", "C", "C", "C", "C", "C", "C", "C", "C", "C", "C", "C", "C", "C", "C", "C", "C", "C", "C", "C", "C", "C", "C", "C", "C", "C", "C", "C", "C", "C", "H", "H", "H", "H", "H", "H", "W", "W", "Zr", "Zr", "W", "W", "W", "Zr", "W", "Zr", "W", "W", "W", "W", "Zr", "Zr", "W", "W"], "cartesian_positions_angstrom": [[2.507, 5.32, -15.149], [3.768, 2.484, -15.126], [-0.01, 7.2, -15.144], [1.25, 2.481, -15.125], [-0.01, 4.366, -13.704], [2.512, 0.604, -13.698], [2.509, 3.483, -12.524], [-0.009, 1.496, -12.508], [3.765, 6.261, -12.436], [1.25, 6.262, -12.441], [1.238, 3.782, -9.836], [3.808, 3.784, -9.834], [3.78, 1.252, -9.836], [1.242, 6.292, -9.843], [1.267, 1.256, -9.832], [3.787, 6.302, -9.84], [4.232, 1.26, -8.829], [0.809, 1.261, -8.828], [0.809, 3.778, -8.822], [4.233, 3.775, -8.817], [4.228, 6.297, -8.825], [0.806, 6.294, -8.827], [1.163, 7.554, -8.021], [3.87, 7.558, -8.021], [1.167, 5.038, -8.019], [1.163, 2.52, -8.018], [3.871, 5.036, -8.018], [3.875, 2.516, -8.019], [2.517, 5.037, -7.207], [2.522, 2.517, -7.208], [2.517, 7.552, -7.213], [0.0, -0.001, -7.03], [0.002, 5.04, -7.028], [-0.002, 2.518, -7.026], [2.522, 3.779, -6.28], [2.515, 1.256, -6.284], [2.519, 6.296, -6.282], [-0.004, 6.296, -6.177], [5.036, 1.257, -6.18], [5.034, 3.78, -6.179], [3.762, 6.298, -5.337], [3.764, 3.78, -5.334], [1.272, 3.777, -5.337], [1.27, 6.299, -5.344], [1.274, 1.256, -5.342], [3.762, 1.257, -5.342], [1.272, 7.554, -4.449], [1.273, 5.041, -4.452], [3.76, 2.518, -4.452], [3.764, 5.039, -4.448], [3.762, 7.555, -4.447], [1.274, 2.514, -4.451], [2.518, 0.0, -3.561], [2.518, 2.518, -3.561], [2.518, 5.036, -3.561], [0.0, 0.0, -3.561], [0.0, 2.518, -3.561], [0.0, 5.036, -3.561], [2.518, 1.259, -2.67], [2.518, 3.777, -2.67], [2.518, 6.294, -2.67], [0.0, 1.259, -2.67], [0.0, 3.777, -2.67], [5.036, 6.294, -2.67], [3.777, 6.294, -1.78], [3.777, 1.259, -1.78], [3.777, 3.777, -1.78], [1.259, 6.294, -1.78], [1.259, 1.259, -1.78], [1.259, 3.777, -1.78], [3.777, 7.553, -0.89], [3.777, 2.518, -0.89], [3.777, 5.036, -0.89], [1.259, 7.553, -0.89], [1.259, 2.518, -0.89], [1.259, 5.036, -0.89], [0.0, 5.036, 0.0], [0.0, 0.0, 0.0], [0.0, 2.518, 0.0], [2.518, 5.036, 0.0], [2.518, 0.0, 0.0], [2.518, 2.518, 0.0], [0.0, 6.294, 0.89], [0.0, 1.259, 0.89], [0.0, 3.777, 0.89], [2.518, 6.294, 0.89], [2.518, 1.259, 0.89], [2.518, 3.777, 0.89], [1.259, 3.777, 1.78], [1.259, 6.294, 1.78], [1.259, 1.259, 1.78], [3.777, 3.777, 1.78], [3.777, 6.294, 1.78], [3.777, 1.259, 1.78], [1.259, 5.036, 2.67], [1.259, 7.553, 2.67], [1.259, 2.518, 2.67], [3.777, 5.036, 2.67], [3.777, 7.553, 2.67], [3.777, 2.518, 2.67], [2.518, 2.518, 3.561], [2.518, 5.036, 3.561], [2.518, 0.0, 3.561], [5.036, 2.518, 3.561], [5.036, 5.036, 3.561], [5.036, 0.0, 3.561], [2.516, 3.777, 4.444], [2.517, 1.257, 4.444], [2.52, 6.294, 4.444], [5.03, 3.778, 4.453], [0.004, 6.293, 4.457], [-0.001, 1.258, 4.454], [1.269, 3.781, 5.335], [3.759, 3.781, 5.336], [3.764, 6.296, 5.338], [1.278, 6.293, 5.341], [1.272, 1.261, 5.338], [3.762, 1.26, 5.338], [3.76, 2.522, 6.222], [1.274, 5.036, 6.231], [3.76, 5.037, 6.227], [1.272, 2.522, 6.224], [3.756, 7.554, 6.228], [1.27, 7.554, 6.229], [5.033, 2.52, 7.06], [5.034, 5.034, 7.064], [5.03, 0.005, 7.067], [2.517, 2.522, 7.166], [2.518, 5.034, 7.172], [2.514, 7.559, 7.173], [5.031, 3.776, 7.913], [-0.006, 6.294, 7.912], [5.033, 1.266, 7.915], [2.516, 3.776, 8.098], [2.516, 1.267, 8.097], [2.511, 6.296, 8.093], [1.162, 3.78, 8.901], [3.867, 1.264, 8.907], [3.867, 3.781, 8.906], [1.164, 1.264, 8.904], [3.862, 6.296, 8.9], [1.16, 6.296, 8.901], [4.228, 7.554, 9.702], [0.8, 5.036, 9.708], [4.227, 2.523, 9.708], [0.804, 2.523, 9.706], [0.806, 7.556, 9.704], [4.221, 5.038, 9.711], [1.252, 5.045, 10.712], [3.765, 5.041, 10.714], [3.782, 0.002, 10.714], [1.227, 2.526, 10.724], [3.798, 2.523, 10.724], [1.25, 7.559, 10.718], [3.791, 7.442, 13.328], [1.279, 7.444, 13.332], [0.021, 4.655, 13.398], [2.536, 2.66, 13.409], [2.54, 5.543, 14.587], [0.018, 1.78, 14.594], [3.795, 3.662, 16.013], [5.053, 6.497, 16.031], [1.276, 3.663, 16.014], [2.535, 0.824, 16.036], [2.535, 5.554, 17.417], [5.053, 1.771, 17.422], [3.793, 7.439, 18.799], [1.276, 7.438, 18.8], [5.052, 4.608, 18.802], [2.533, 2.715, 18.804], [5.052, 1.77, 20.185], [2.535, 5.555, 20.184]]}, "structure_relaxed_in_r2scan": {"lattice_angstrom": [[5.035, 0.0, 0.0], [0.0, 7.553, 0.0], [2.547, 1.16, 37.006]], "species": ["Zr", "W", "Zr", "W", "W", "W", "Zr", "Zr", "W", "W", "H", "H", "H", "H", "H", "H", "C", "C", "C", "C", "C", "C", "C", "C", "C", "C", "C", "C", "C", "C", "C", "C", "C", "C", "C", "C", "C", "C", "C", "C", "C", "C", "C", "C", "C", "C", "C", "C", "C", "C", "C", "C", "C", "C", "C", "C", "C", "C", "C", "C", "C", "C", "C", "C", "C", "C", "C", "C", "C", "C", "C", "C", "C", "C", "C", "C", "C", "C", "C", "C", "C", "C", "C", "C", "C", "C", "C", "C", "C", "C", "C", "C", "C", "C", "C", "C", "C", "C", "C", "C", "C", "C", "C", "C", "C", "C", "C", "C", "C", "C", "C", "C", "C", "C", "C", "C", "C", "C", "C", "C", "C", "C", "C", "C", "C", "C", "C", "C", "C", "C", "C", "C", "C", "C", "C", "C", "C", "C", "C", "C", "C", "C", "C", "C", "C", "C", "C", "C", "H", "H", "H", "H", "H", "H", "W", "W", "Zr", "Zr", "W", "W", "W", "Zr", "W", "Zr", "W", "W", "W", "W", "Zr", "Zr", "W", "W"], "cartesian_positions_angstrom": [[2.509, 5.335, -15.273], [3.768, 2.484, -15.275], [-0.008, 7.19, -15.27], [1.251, 2.485, -15.273], [-0.006, 4.37, -13.882], [2.508, 0.598, -13.876], [2.51, 3.523, -12.615], [-0.008, 1.453, -12.604], [3.768, 6.26, -12.55], [1.254, 6.261, -12.532], [1.221, 3.793, -9.845], [3.81, 3.793, -9.851], [3.79, 1.242, -9.846], [1.233, 6.29, -9.838], [1.247, 1.245, -9.842], [3.805, 6.298, -9.842], [4.225, 1.258, -8.837], [0.811, 1.259, -8.832], [0.807, 3.777, -8.828], [4.226, 3.778, -8.836], [4.226, 6.293, -8.83], [0.808, 6.293, -8.826], [1.174, 7.553, -8.021], [3.865, 7.552, -8.024], [1.172, 5.034, -8.019], [1.175, 2.519, -8.023], [3.865, 5.034, -8.022], [3.863, 2.52, -8.026], [2.52, 5.03, -7.211], [2.52, 2.52, -7.21], [2.521, 7.554, -7.21], [0.001, 0.006, -7.031], [-0.001, 5.032, -7.029], [-0.0, 2.518, -7.033], [2.517, 3.775, -6.288], [2.519, 1.261, -6.29], [2.517, 6.292, -6.292], [-0.001, 6.296, -6.183], [5.038, 1.263, -6.177], [5.037, 3.775, -6.177], [3.762, 6.292, -5.343], [3.762, 3.774, -5.344], [1.275, 3.775, -5.342], [1.273, 6.291, -5.344], [1.276, 1.261, -5.342], [3.763, 1.264, -5.343], [1.274, 7.552, -4.457], [1.272, 5.033, -4.454], [3.764, 2.52, -4.452], [3.762, 5.033, -4.455], [3.763, 7.554, -4.458], [1.272, 2.518, -4.452], [2.518, 0.0, -3.561], [2.518, 2.518, -3.561], [2.518, 5.036, -3.561], [0.0, 0.0, -3.561], [0.0, 2.518, -3.561], [0.0, 5.036, -3.561], [2.518, 1.259, -2.67], [2.518, 3.777, -2.67], [2.518, 6.294, -2.67], [0.0, 1.259, -2.67], [0.0, 3.777, -2.67], [5.036, 6.294, -2.67], [3.777, 6.294, -1.78], [3.777, 1.259, -1.78], [3.777, 3.777, -1.78], [1.259, 6.294, -1.78], [1.259, 1.259, -1.78], [1.259, 3.777, -1.78], [3.777, 7.553, -0.89], [3.777, 2.518, -0.89], [3.777, 5.036, -0.89], [1.259, 7.553, -0.89], [1.259, 2.518, -0.89], [1.259, 5.036, -0.89], [0.0, 5.036, 0.0], [0.0, 0.0, 0.0], [0.0, 2.518, 0.0], [2.518, 5.036, 0.0], [2.518, 0.0, 0.0], [2.518, 2.518, 0.0], [0.0, 6.294, 0.89], [0.0, 1.259, 0.89], [0.0, 3.777, 0.89], [2.518, 6.294, 0.89], [2.518, 1.259, 0.89], [2.518, 3.777, 0.89], [1.259, 3.777, 1.78], [1.259, 6.294, 1.78], [1.259, 1.259, 1.78], [3.777, 3.777, 1.78], [3.777, 6.294, 1.78], [3.777, 1.259, 1.78], [1.259, 5.036, 2.67], [1.259, 7.553, 2.67], [1.259, 2.518, 2.67], [3.777, 5.036, 2.67], [3.777, 7.553, 2.67], [3.777, 2.518, 2.67], [2.518, 2.518, 3.561], [2.518, 5.036, 3.561], [2.518, 0.0, 3.561], [5.036, 2.518, 3.561], [5.036, 5.036, 3.561], [5.036, 0.0, 3.561], [2.52, 3.778, 4.446], [2.518, 1.259, 4.447], [2.519, 6.293, 4.446], [5.035, 3.778, 4.458], [0.0, 6.293, 4.458], [-0.002, 1.258, 4.46], [1.275, 3.776, 5.34], [3.762, 3.775, 5.342], [3.762, 6.295, 5.342], [1.275, 6.292, 5.34], [1.273, 1.258, 5.342], [3.76, 1.256, 5.344], [3.76, 2.516, 6.228], [1.272, 5.034, 6.23], [3.76, 5.035, 6.228], [1.27, 2.518, 6.228], [3.763, 7.551, 6.231], [1.277, 7.55, 6.228], [5.032, 2.517, 7.066], [5.033, 5.033, 7.067], [5.038, 0.001, 7.068], [2.515, 2.516, 7.177], [2.518, 5.036, 7.179], [2.519, 7.55, 7.181], [5.036, 3.775, 7.92], [-0.001, 6.292, 7.918], [5.034, 1.26, 7.918], [2.517, 3.775, 8.105], [2.521, 1.257, 8.106], [2.515, 6.292, 8.109], [1.17, 3.777, 8.913], [3.868, 1.257, 8.912], [3.865, 3.775, 8.912], [1.172, 1.252, 8.906], [3.865, 6.289, 8.91], [1.167, 6.294, 8.912], [4.225, 7.549, 9.712], [0.809, 5.035, 9.724], [4.227, 2.517, 9.719], [0.812, 2.513, 9.713], [0.804, 7.552, 9.716], [4.224, 5.031, 9.726], [1.244, 5.05, 10.732], [3.788, 5.043, 10.734], [3.799, -0.004, 10.722], [1.23, 2.501, 10.728], [3.805, 2.503, 10.733], [1.231, 7.553, 10.727], [3.795, 7.427, 13.388], [1.282, 7.428, 13.369], [0.021, 4.682, 13.44], [2.539, 2.613, 13.45], [2.536, 5.536, 14.712], [0.023, 1.763, 14.718], [3.798, 3.648, 16.109], [5.057, 6.496, 16.105], [1.28, 3.648, 16.107], [2.538, 0.798, 16.108], [2.539, 5.513, 17.542], [5.057, 1.78, 17.544], [3.798, 7.423, 18.919], [1.28, 7.423, 18.919], [5.057, 4.597, 18.919], [2.539, 2.696, 18.918], [5.057, 1.78, 20.297], [2.539, 5.512, 20.295]]}}], "run_times": ["structure search with the learned potential PET-MAD, 2 runs (111 to 172 atoms): 740 to 1,049 s each on 16 vCPUs (AMD EPYC).", "r²SCAN relaxation in our DFT code (172 atoms): 290 s on 16 vCPUs (Intel Xeon).", "r²SCAN single point in our DFT code (172 atoms): 486 s on 16 vCPUs (Intel Xeon)."]}